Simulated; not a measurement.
{"formula": "Ni4PdCu", "space_group": "C2/m", "property": "orbital make-up of the electronic states", "method": {"name": "r²SCAN, with Löwdin's projections of the states", "program": "our DFT code", "known_error": "In our tests on 61 crystals, our DFT code and VASP agreed within 0.05 eV on a centre and 1 point on a share nine times in ten, but another choice of orbitals often changes a share by 10 to 60% of itself, and typically moves a centre by 0.1 eV, or by 0.3 for an early metal's d and 0.7 for a metal's p."}, "notes": ["Our DFT code projects the states on free atoms' orbitals, made orthogonal by Löwdin's method, and our own script averages over energy, so counts and shares are approximate.", "A shell's centre is the mean energy of the middle 80% of its filled states, over all its element's atoms, and its marks are the means around their 10% and 90% points. Its count includes its share of the bonds, so a formally empty shell has one too.", "Energies are from the Fermi level, and states are counted down to −12 eV. A shell may have gaps between its marks, so its centre is a mean and needn't be a level. Weight in a distant band can pull a mark far out, and the centre too.", "Densities of states are of both spins, and are converged to about 5%, except beside narrow peaks and in dips. Those at the Fermi level are averaged over about 0.1 eV, so beside a steep edge they take in its tail.", "The rest of the states lies in shells that aren't named, such as most elements' outer s, or in no orbital, as between the atoms. Most metals' empty p shells aren't projected on, so their neighbours' counts and shares take in part of that weight.", "The remaining notes are on the crystal's structure and ground state.", "r²SCAN can give a metal moments that are too large, or that the real one lacks, and can choose the wrong order."], "values": {"filled_shells": {"Ni 3d": {"electrons_per_atom": 8.8, "centre_eV": -2.06, "lower_mark_eV": -4.1, "upper_mark_eV": -0.6}, "Pd 4d": {"electrons_per_atom": 9.4, "centre_eV": -3.63, "lower_mark_eV": -5.3, "upper_mark_eV": -1.1}, "Cu 3d": {"electrons_per_atom": 9.7, "centre_eV": -2.91, "lower_mark_eV": -4.5, "upper_mark_eV": -1.2}}, "states_at_the_fermi_level_per_eV_per_atom": 1.2, "mean_states_per_eV_per_atom_in_ranges_from_the_fermi_level": {"−1.5 to 0 eV": 1.86, "−0.3 to 0 eV": 1.11, "0 to 0.3 eV": 1.11, "0 to 1.5 eV": 0.57}, "shares_at_the_fermi_level_percent": {"Ni 3d": 81, "Pd 4d": 6, "Cu 3d": 4, "the rest": 9}, "states_at_the_fermi_level_per_eV_per_atom_of_its_element": {"Ni 3d": 1.46, "Pd 4d": 0.43, "Cu 3d": 0.29}}, "structure": {"cell": {"a": 8.017, "b": 3.565, "c": 5.075, "beta": 108.18}, "sites": [["Ni", "4i", 0.3268, 0, 0.6593], ["Ni", "4i", 0.3322, 0, 0.1746], ["Pd", "2a", 0, 0, 0], ["Cu", "2c", 0, 0, 0.5]], "relaxed_in": "r²SCAN", "starting_structure": "a calculated one from the Alexandria database"}, "ground_state": {"method": "r²SCAN", "program": "our DFT code", "energy_above_hull_meV_per_atom": 91, "magnetic_order": "ferromagnetic"}, "notes_on_the_results": {"notes": ["Within 1.5 eV of the Fermi level the density of states, per eV and atom and averaged over about 0.1 eV, is highest (3.10) at −1.05 eV. Within 1.5 eV of the Fermi level it is lowest (0.27) at +1.25 eV."]}, "run_times": {"this_property": ["Our DFT code, r²SCAN single point with density of states (6 atoms, 968 k-points, 5,600-point k-mesh for the density of states, spin-polarised): 2.9 min on 16 vCPUs (Intel Xeon)."]}}